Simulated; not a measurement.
{"material": "amorphous B₀.₇Ga₀.₃O₁.₅ on monolayer MoS₂", "family": "amorphous insulators on monolayer channels", "design": {"channel": "MoS2", "host": "B", "guest": "Ga", "share": 0.3, "nitrogen": 0}, "what": "one periodic stack of amorphous B₀.₇Ga₀.₃O₁.₅ and monolayer MoS₂, with two interfaces", "formula": "Ga17Mo12B39H8O88S24", "method": "A stack is periodic, with one perfect trigonal prismatic sheet of 12 formula units between the two faces of a film of the insulator. The film was melted and quenched alone by the learned potential PET-MAD, with every mass set to 25 u, and four hydrogens on each face, which extra anions balance (two H₂O in an oxide). Restraints kept it within 21 Å, the anions apart, and each hydrogen on an anion near its face. That potential, with D3's dispersion, laid the sheet on the film and set the stack's height. Then r²SCAN+rVV10 relaxed its atoms for up to about eight steps at Γ, and r²SCAN at one other k-point lined up the sheet and the film's middle by the potentials at their atoms. The insulator's edges are medians over 6 cells of the glass alone, which PET-MAD quenched and r²SCAN relaxed. They are from PBE0 with 1/ε∞ of exact exchange, in one snapshot of PET-MAD's zero-point and 300 K vibrations. The sheet is cut from the 2H crystal, as r²SCAN+rVV10 relaxes that. Its edges are the free sheet's in HSE06, each moved as spin–orbit coupling moves r²SCAN's. The code is our DFT code, but for the crystal, the spin–orbit shifts and the glass's ε∞, which are VASP's.", "check_against_measurements": {"summary": "This method failed its check, against 20 barriers for holes by photoemission on MoS₂ and WS₂ of one or more layers. A change of insulator was 1.31 eV off (root mean square), where 0.5 was allowed and predicting no change gives 1.28. The values were 1.0 eV off, and the worst, one each of TiO₂ and ZnO, 2.5 eV. Three changes of channel on silica were 0.95 eV off, against 0.57. Six conduction edges by internal photoemission were from 0.4 eV too low to 1.4 eV too high. These figures are from before hydrogen was tethered to the anions in the melt. The channel's gap, which the barrier for electrons subtracts, is unchecked, as are the density, the permittivity and the bonds.", "properties": {}}, "caveats": ["The barriers rest on the dipoles of the film's faces, which the potential and the assumed amount of hydrogen set, and the standard errors leave that out. The potential feels no long-range field, and nothing keeps a film unpolarised. So a stack's barriers are for the film's middle, between faces whose own can differ by 2 eV. An insulator that is grown on a sheet may meet it quite differently, and its screening of the sheet's gap isn't included.", "A stack has a gap if r²SCAN gives it over 0.3 eV at its one k-point. The others are averaged in, and the mean is unsound if they are the majority.", "By our own rule, a cell is partly crystallised if its cations' strongest Bragg peak is over half a perfect crystal's. Glassy ones have 0.15 to 0.4 of it, and some lie between.", "The hybrid's gaps of these glasses can miss those of real films by about 2 eV either way. Silica's is 9.9 eV against a measured 8.9 (Afanas'ev and Stesmans, 2000).", "The quick quench leaves defects in some films, such as molecules of water, or silicon with under four anions."], "this_stack": {"electron_barrier_ev": 2.44, "hole_barrier_ev": 3.475, "r2scan_gap_at_one_k_point_ev": 2.133}, "mean_of_all_stacks": {"electron_barrier_ev": 2.111, "hole_barrier_ev": 3.804, "percent_with_a_gap": 93.75}, "partly_crystallised": false, "strongest_bragg_peak_of_the_cations": 0.145, "closest_pair_across_without_hydrogen": {"atoms": "S–O", "angstrom": 3.02}, "hydrogens_on_no_anion": 0, "oxygens_with_two_or_more_hydrogens": 1, "quench_ps": 14.7, "structure_from_learned_potential": {"lattice_angstrom": [[11.0, 0.0, 0.0], [-5.5, 9.526, 0.0], [0.0, 0.0, 26.169]], "sites_fractional": [["Mo", 0.1502, 0.6613, 0.0474], ["S", 0.8172, 0.3275, 0.9876], ["S", 0.8143, 0.3284, 0.1055], ["Mo", 0.3179, 0.9947, 0.0478], ["S", 0.9849, 0.6616, 0.9874], ["S", 0.9824, 0.6604, 0.1061], ["Mo", 0.1504, 0.1599, 0.0477], ["S", 0.817, 0.8273, 0.988], ["S", 0.8175, 0.8271, 0.1068], ["Mo", 0.3175, 0.494, 0.0478], ["S", 0.9842, 0.1605, 0.9883], ["S", 0.9835, 0.1605, 0.1072], ["Mo", 0.4835, 0.8277, 0.048], ["S", 0.1499, 0.4928, 0.9889], ["S", 0.1499, 0.4941, 0.107], ["Mo", 0.485, 0.3275, 0.0472], ["S", 0.1512, 0.9941, 0.9881], ["S", 0.15, 0.9932, 0.1069], ["Mo", 0.6503, 0.6605, 0.0475], ["S", 0.3171, 0.3272, 0.9883], ["S", 0.3187, 0.3273, 0.1067], ["Mo", 0.8172, 0.9938, 0.0476], ["S", 0.4832, 0.661, 0.9884], ["S", 0.4841, 0.6609, 0.1072], ["Mo", 0.6492, 0.1606, 0.0469], ["S", 0.3179, 0.8288, 0.9885], ["S", 0.3166, 0.8278, 0.1074], ["Mo", 0.8165, 0.4951, 0.0464], ["S", 0.4832, 0.1604, 0.9878], ["S", 0.4847, 0.1617, 0.1069], ["Mo", 0.9837, 0.8269, 0.0471], ["S", 0.6497, 0.4946, 0.9877], ["S", 0.6511, 0.4946, 0.1065], ["Mo", 0.9827, 0.3265, 0.0477], ["S", 0.6501, 0.9933, 0.9882], ["S", 0.6509, 0.9957, 0.107], ["O", 0.4739, 0.0711, 0.6234], ["O", 0.8077, 0.8217, 0.5845], ["Ga", 0.0797, 0.5273, 0.5672], ["O", 0.5992, 0.4807, 0.5601], ["O", 0.8362, 0.6383, 0.6577], ["O", 0.3694, 0.3551, 0.5287], ["B", 0.4013, 0.7155, 0.7785], ["O", 0.9459, 0.3388, 0.2029], ["O", 0.2531, 0.547, 0.5638], ["Ga", 0.5208, 0.4656, 0.6218], ["O", 0.0005, 0.6456, 0.223], ["B", 0.1208, 0.7522, 0.4993], ["O", 0.1164, 0.117, 0.7907], ["Ga", 0.0919, 0.4255, 0.2538], ["O", 0.6636, 0.2325, 0.715], ["B", 0.8111, 0.8516, 0.6329], ["B", 0.9514, 0.4635, 0.7973], ["O", 0.5002, 0.0949, 0.7753], ["B", 0.4439, 0.2636, 0.307], ["O", 0.9021, 0.153, 0.7279], ["O", 0.5986, 0.9935, 0.7185], ["Ga", 0.7512, 0.3357, 0.3093], ["O", 0.3035, 0.9358, 0.3457], ["O", 0.4519, 0.8271, 0.8105], ["O", 0.4732, 0.6178, 0.607], ["Ga", 0.6332, 0.2255, 0.6404], ["O", 0.0925, 0.8948, 0.4106], ["O", 0.3689, 0.138, 0.4122], ["O", 0.0178, 0.8835, 0.8221], ["O", 0.9297, 0.0327, 0.8495], ["O", 0.2383, 0.8172, 0.4709], ["B", 0.9409, 0.516, 0.4669], ["O", 0.7184, 0.0274, 0.4148], ["O", 0.0821, 0.1127, 0.3756], ["O", 0.6806, 0.4066, 0.6399], ["O", 0.9118, 0.9492, 0.4834], ["B", 0.7846, 0.5562, 0.3762], ["B", 0.5105, 0.9432, 0.5208], ["O", 0.7457, 0.6303, 0.7763], ["Ga", 0.2956, 0.9476, 0.4199], ["O", 0.6849, 0.9346, 0.8414], ["B", 0.6871, 0.4343, 0.4596], ["Ga", 0.7659, 0.0474, 0.6845], ["Ga", 0.436, 0.4683, 0.7459], ["B", 0.4628, 0.0765, 0.8263], ["O", 0.5278, 0.0774, 0.5311], ["O", 0.9553, 0.1586, 0.6003], ["B", 0.923, 0.7596, 0.6826], ["Ga", 0.5085, 0.0471, 0.3378], ["O", 0.0509, 0.7981, 0.526], ["O", 0.1653, 0.1877, 0.68], ["O", 0.4839, 0.9774, 0.4072], ["O", 0.4507, 0.8766, 0.5675], ["O", 0.0125, 0.766, 0.722], ["O", 0.2228, 0.4238, 0.3074], ["Ga", 0.9607, 0.8941, 0.5414], ["O", 0.6848, 0.4681, 0.4099], ["O", 0.1254, 0.2582, 0.5337], ["B", 0.1332, 0.6878, 0.2407], ["B", 0.4253, 0.4325, 0.3677], ["O", 0.7581, 0.0985, 0.2653], ["Ga", 0.9272, 0.711, 0.7947], ["O", 0.4167, 0.5524, 0.3629], ["O", 0.2232, 0.1786, 0.4684], ["O", 0.6477, 0.8549, 0.2404], ["B", 0.477, 0.0131, 0.5789], ["Ga", 0.2049, 0.2556, 0.278], ["O", 0.2617, 0.6211, 0.7874], ["B", 0.0097, 0.7769, 0.3836], ["O", 0.3607, 0.1045, 0.8381], ["O", 0.5323, 0.9326, 0.2952], ["O", 0.3734, 0.2705, 0.7302], ["O", 0.0427, 0.4128, 0.7901], ["O", 0.7094, 0.5909, 0.8639], ["O", 0.225, 0.6523, 0.8935], ["Ga", 0.286, 0.1172, 0.7768], ["O", 0.3231, 0.6722, 0.6455], ["B", 0.8903, 0.2364, 0.6003], ["B", 0.2409, 0.2656, 0.5112], ["O", 0.5103, 0.4923, 0.8086], ["O", 0.9611, 0.4148, 0.3047], ["B", 0.6517, 0.5704, 0.8157], ["B", 0.21, 0.6975, 0.6522], ["O", 0.3845, 0.2871, 0.6375], ["B", 0.5854, 0.9698, 0.434], ["O", 0.7013, 0.8671, 0.6571], ["B", 0.3054, 0.2441, 0.6796], ["B", 0.6456, 0.9617, 0.2671], ["Ga", 0.5231, 0.7062, 0.6733], ["O", 0.5579, 0.3629, 0.4817], ["O", 0.5419, 0.5464, 0.6874], ["O", 0.089, 0.0527, 0.5755], ["O", 0.2268, 0.7785, 0.694], ["O", 0.9655, 0.4974, 0.4184], ["O", 0.1918, 0.6078, 0.2337], ["O", 0.3659, 0.3559, 0.4108], ["Ga", 0.083, 0.2113, 0.7356], ["Ga", 0.0487, 0.5394, 0.3565], ["O", 0.1786, 0.3286, 0.2169], ["B", 0.7773, 0.3521, 0.7364], ["B", 0.1814, 0.4834, 0.7769], ["O", 0.0194, 0.1545, 0.2944], ["B", 0.7811, 0.1371, 0.3807], ["O", 0.9161, 0.8739, 0.6687], ["O", 0.2366, 0.6112, 0.3567], ["O", 0.5357, 0.0334, 0.8576], ["O", 0.4722, 0.6878, 0.7421], ["B", 0.2022, 0.8313, 0.3185], ["O", 0.8545, 0.4626, 0.7044], ["B", 0.7939, 0.5025, 0.6669], ["O", 0.0993, 0.6445, 0.6208], ["B", 0.0599, 0.1563, 0.5707], ["O", 0.766, 0.1686, 0.6305], ["O", 0.0758, 0.7338, 0.3466], ["B", 0.0146, 0.0037, 0.8208], ["O", 0.5543, 0.9026, 0.4805], ["O", 0.7312, 0.3393, 0.236], ["O", 0.2308, 0.4044, 0.753], ["O", 0.925, 0.3586, 0.5784], ["B", 0.3455, 0.61, 0.6007], ["O", 0.3216, 0.1886, 0.2812], ["O", 0.8089, 0.4675, 0.4857], ["B", 0.2943, 0.5337, 0.3423], ["O", 0.8713, 0.6954, 0.3922], ["B", 0.8142, 0.0447, 0.8563], ["B", 0.5112, 0.4003, 0.5239], ["O", 0.7986, 0.514, 0.33], ["O", 0.5386, 0.2178, 0.309], ["O", 0.2048, 0.8129, 0.2683], ["B", 0.0033, 0.1482, 0.3467], ["O", 0.9173, 0.1886, 0.3695], ["O", 0.8108, 0.3607, 0.7859], ["O", 0.4775, 0.3913, 0.3284], ["B", 0.8349, 0.3382, 0.216], ["O", 0.7063, 0.1931, 0.3597], ["B", 0.1642, 0.8448, 0.7164], ["O", 0.0551, 0.5927, 0.5021], ["O", 0.8293, 0.1632, 0.8787], ["B", 0.5846, 0.0958, 0.7386], ["O", 0.9929, 0.5947, 0.8117], ["B", 0.3308, 0.2267, 0.429], ["B", 0.5601, 0.9307, 0.8367], ["O", 0.2381, 0.9725, 0.7338], ["Ga", 0.0402, 0.0267, 0.4367], ["H", 0.7284, 0.8887, 0.2185], ["H", 0.8513, 0.1097, 0.2627], ["H", 0.9622, 0.7013, 0.2358], ["H", 0.2642, 0.3977, 0.2005], ["H", 0.7402, 0.1601, 0.8816], ["H", 0.2217, 0.6909, 0.8608], ["H", 0.1553, 0.5548, 0.8903], ["H", 0.6426, 0.5451, 0.891]]}, "structure_after_r2scan": {"lattice_angstrom": [[11.0, 0.0, 0.0], [-5.5, 9.526, 0.0], [0.0, 0.0, 26.169]], "sites_fractional": [["Mo", 0.099, 0.6323, 0.0387], ["S", 0.7652, 0.2976, 0.9787], ["S", 0.7635, 0.2981, 0.0977], ["Mo", 0.2653, 0.9652, 0.039], ["S", 0.9328, 0.6327, 0.9788], ["S", 0.9313, 0.6309, 0.098], ["Mo", 0.0983, 0.1316, 0.0394], ["S", 0.7654, 0.7992, 0.9795], ["S", 0.7657, 0.7984, 0.099], ["Mo", 0.2663, 0.4658, 0.0388], ["S", 0.9319, 0.131, 0.9798], ["S", 0.9318, 0.1326, 0.0992], ["Mo", 0.4318, 0.7981, 0.0391], ["S", 0.0981, 0.4644, 0.9795], ["S", 0.0998, 0.4658, 0.0982], ["Mo", 0.4323, 0.2982, 0.0388], ["S", 0.0986, 0.9656, 0.9793], ["S", 0.0985, 0.9647, 0.0989], ["Mo", 0.5988, 0.6322, 0.0392], ["S", 0.2649, 0.2979, 0.9793], ["S", 0.266, 0.2991, 0.0986], ["Mo", 0.7655, 0.9653, 0.0395], ["S", 0.4334, 0.6326, 0.9794], ["S", 0.4321, 0.6319, 0.0989], ["Mo", 0.5978, 0.1311, 0.0385], ["S", 0.266, 0.7993, 0.9792], ["S", 0.2649, 0.7983, 0.0988], ["Mo", 0.7655, 0.4654, 0.0382], ["S", 0.4315, 0.1314, 0.979], ["S", 0.4322, 0.1318, 0.0985], ["Mo", 0.9321, 0.7985, 0.0389], ["S", 0.5984, 0.4658, 0.979], ["S", 0.5994, 0.4649, 0.0983], ["Mo", 0.9317, 0.2982, 0.0391], ["S", 0.599, 0.964, 0.9796], ["S", 0.5981, 0.9654, 0.0989], ["O", 0.5069, 0.0724, 0.6351], ["O", 0.8028, 0.8219, 0.5936], ["Ga", 0.1011, 0.526, 0.5667], ["O", 0.6053, 0.477, 0.5601], ["O", 0.8917, 0.6767, 0.6547], ["O", 0.3686, 0.3234, 0.5403], ["B", 0.4316, 0.7535, 0.773], ["O", 0.9291, 0.3645, 0.1959], ["O", 0.2757, 0.546, 0.5654], ["Ga", 0.564, 0.4869, 0.6256], ["O", 0.0098, 0.6677, 0.2177], ["B", 0.1027, 0.7423, 0.5047], ["O", 0.1459, 0.1383, 0.7885], ["Ga", 0.0766, 0.4198, 0.248], ["O", 0.6912, 0.2835, 0.7202], ["B", 0.8209, 0.8729, 0.6402], ["B", 0.0017, 0.4953, 0.7954], ["O", 0.5613, 0.1702, 0.7912], ["B", 0.4286, 0.255, 0.3097], ["O", 0.9542, 0.1879, 0.7217], ["O", 0.6566, 0.0564, 0.7391], ["Ga", 0.7381, 0.3086, 0.3076], ["O", 0.2914, 0.9237, 0.3509], ["O", 0.4559, 0.8487, 0.811], ["O", 0.4963, 0.6237, 0.6102], ["Ga", 0.6342, 0.2541, 0.6481], ["O", 0.0787, 0.8855, 0.4133], ["O", 0.3574, 0.1284, 0.4143], ["O", 0.0815, 0.9158, 0.818], ["O", 0.911, 0.9855, 0.8229], ["O", 0.2252, 0.8243, 0.4806], ["B", 0.9393, 0.5032, 0.4695], ["O", 0.7049, 0.0212, 0.4231], ["O", 0.0738, 0.116, 0.384], ["O", 0.7304, 0.4461, 0.6374], ["O", 0.9051, 0.9478, 0.4896], ["B", 0.7804, 0.5376, 0.3829], ["B", 0.5223, 0.9398, 0.5305], ["O", 0.799, 0.658, 0.7719], ["Ga", 0.281, 0.9379, 0.4249], ["O", 0.6833, 0.9219, 0.8442], ["B", 0.6816, 0.4125, 0.4644], ["Ga", 0.7902, 0.0793, 0.6913], ["Ga", 0.4743, 0.4762, 0.7507], ["B", 0.4947, 0.1018, 0.8361], ["O", 0.5655, 0.0802, 0.5431], ["O", 0.9517, 0.1538, 0.6061], ["B", 0.9612, 0.7953, 0.6827], ["Ga", 0.494, 0.0429, 0.3455], ["O", 0.0147, 0.7687, 0.5297], ["O", 0.2334, 0.2265, 0.678], ["O", 0.4686, 0.9653, 0.4141], ["O", 0.4629, 0.8746, 0.5773], ["O", 0.0609, 0.8121, 0.72], ["O", 0.2087, 0.4136, 0.301], ["Ga", 0.9468, 0.8829, 0.5469], ["O", 0.6765, 0.4528, 0.4157], ["O", 0.1282, 0.2505, 0.5409], ["B", 0.1331, 0.6907, 0.2398], ["B", 0.4046, 0.4192, 0.3724], ["O", 0.7453, 0.1308, 0.2715], ["Ga", 0.9784, 0.739, 0.7943], ["O", 0.3808, 0.5291, 0.3658], ["O", 0.2206, 0.1675, 0.4748], ["O", 0.6652, 0.8953, 0.242], ["B", 0.5095, 0.0164, 0.5908], ["Ga", 0.1776, 0.237, 0.2797], ["O", 0.2915, 0.6531, 0.769], ["B", 0.998, 0.7668, 0.3861], ["O", 0.3748, 0.1014, 0.8459], ["O", 0.5304, 0.938, 0.3014], ["O", 0.412, 0.2814, 0.7399], ["O", 0.0873, 0.4395, 0.7862], ["O", 0.7752, 0.6443, 0.8597], ["O", 0.2779, 0.6217, 0.8778], ["Ga", 0.3073, 0.1172, 0.7842], ["O", 0.3379, 0.667, 0.6484], ["B", 0.8992, 0.2453, 0.6062], ["B", 0.2404, 0.2482, 0.5195], ["O", 0.5661, 0.532, 0.8095], ["O", 0.946, 0.3906, 0.3006], ["B", 0.7083, 0.6106, 0.8127], ["B", 0.2353, 0.7097, 0.6486], ["O", 0.468, 0.2941, 0.6506], ["B", 0.5705, 0.9588, 0.441], ["O", 0.716, 0.8959, 0.6631], ["B", 0.3661, 0.2586, 0.6874], ["B", 0.6428, 0.9846, 0.2715], ["Ga", 0.5423, 0.7214, 0.6753], ["O", 0.552, 0.3362, 0.4872], ["O", 0.567, 0.5628, 0.6911], ["O", 0.0798, 0.0403, 0.5811], ["O", 0.2629, 0.8115, 0.6838], ["O", 0.9703, 0.4936, 0.4213], ["O", 0.183, 0.6035, 0.2319], ["O", 0.3615, 0.3503, 0.4183], ["Ga", 0.1308, 0.2384, 0.731], ["Ga", 0.0141, 0.5198, 0.3531], ["O", 0.1211, 0.2834, 0.2179], ["B", 0.8203, 0.3962, 0.7359], ["B", 0.2237, 0.5126, 0.7708], ["O", 0.9954, 0.1345, 0.3022], ["B", 0.7647, 0.1299, 0.3885], ["O", 0.9291, 0.8976, 0.675], ["O", 0.2048, 0.591, 0.3516], ["O", 0.5594, 0.0443, 0.8643], ["O", 0.5288, 0.7524, 0.7426], ["B", 0.1928, 0.8206, 0.3221], ["O", 0.9035, 0.4987, 0.7022], ["B", 0.8465, 0.5397, 0.6635], ["O", 0.126, 0.6539, 0.6169], ["B", 0.0547, 0.1474, 0.5769], ["O", 0.7847, 0.2006, 0.6397], ["O", 0.0617, 0.7273, 0.3474], ["B", 0.0407, 0.0125, 0.811], ["O", 0.5379, 0.8877, 0.4869], ["O", 0.7222, 0.3629, 0.2379], ["O", 0.2784, 0.4301, 0.7531], ["O", 0.9449, 0.3631, 0.5795], ["B", 0.3652, 0.6086, 0.6033], ["O", 0.3056, 0.1828, 0.2836], ["O", 0.8052, 0.4445, 0.4887], ["B", 0.266, 0.5148, 0.3397], ["O", 0.8608, 0.6792, 0.3965], ["B", 0.8213, 0.027, 0.841], ["B", 0.5101, 0.3795, 0.5294], ["O", 0.8084, 0.4888, 0.3398], ["O", 0.524, 0.2075, 0.3102], ["O", 0.2042, 0.8066, 0.2721], ["B", 0.9877, 0.1405, 0.3543], ["O", 0.9007, 0.182, 0.376], ["O", 0.8599, 0.4006, 0.7846], ["O", 0.4614, 0.3784, 0.3344], ["B", 0.824, 0.3677, 0.2137], ["O", 0.6896, 0.1854, 0.3673], ["B", 0.2107, 0.8773, 0.7124], ["O", 0.0543, 0.5862, 0.5048], ["O", 0.8696, 0.1623, 0.8552], ["B", 0.6345, 0.1592, 0.7524], ["O", 0.0473, 0.6265, 0.8117], ["B", 0.3253, 0.2191, 0.4342], ["B", 0.5685, 0.9373, 0.8399], ["O", 0.2981, 0.9978, 0.7349], ["Ga", 0.0338, 0.0207, 0.4429], ["H", 0.7472, 0.9414, 0.2207], ["H", 0.8404, 0.1449, 0.2751], ["H", 0.9821, 0.7337, 0.2287], ["H", 0.177, 0.3102, 0.187], ["H", 0.795, 0.1772, 0.8671], ["H", 0.2452, 0.6719, 0.8566], ["H", 0.1939, 0.5502, 0.8943], ["H", 0.7128, 0.6097, 0.8887]]}, "definitions": "The barrier for holes is the channel's valence edge less the insulator's, and that for electrons is the insulator's conduction edge less the channel's. By our own rule, the glass's valence edge passes over one filled level for every 20 anions, which in oxides usually puts it 0.2 to 0.7 eV under the highest, and with nitrogen can put it further. Its conduction edge passes over up to as many empty levels that are spread over fewer than ten atoms.", "run_times": ["r²SCAN and HSE06 on the channel in our DFT code, 2 runs (3 to 12 atoms): 8 to 30 s each on 16 vCPUs (AMD EPYC, Intel Xeon).", "melt, quench and vibrations of the glass with PET-MAD, 6 runs (125 atoms): 2,180 to 3,093 s each on 4 vCPUs (AMD EPYC).", "r²SCAN relaxation of the glass in our DFT code, 6 runs (125 atoms): 155 to 1,099 s each on 16 vCPUs (AMD EPYC, Intel Xeon).", "levels of the glass in our DFT code, once with HSE06 and twice with dielectric-dependent PBE0, 6 runs (125 atoms): 284 to 524 s each on 16 vCPUs (AMD EPYC).", "melt and quench of the film with PET-MAD, 16 runs (152 atoms): 1,976 to 7,142 s each on 4 vCPUs (AMD EPYC).", "relaxation of the sheet on the film with PET-MAD and D3, 16 runs (188 atoms): 478 to 788 s each on 4 vCPUs (AMD EPYC, Intel Xeon).", "r²SCAN+rVV10 relaxation of the stack in our DFT code, 16 runs (188 atoms): 61 to 130 s each on 16 vCPUs (AMD EPYC)."]}